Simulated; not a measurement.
{"formula": "BaCo(SO4)2", "space_group": "P-1", "property": "electronic permittivity and Born charges", "method": {"name": "HSE06 perturbation theory, with the ions held, on the structure from r²SCAN+U (U = 2.3 eV on Co), in its magnetic order", "program": "dft", "known_error": "In our tests of HSE06 on 15 magnetic insulators, beside four in which it gave no value or didn't finish, the electronic permittivity was typically 6% from the measured one, and no crystal's mean error was much over 10%, except in two compounds of Eu, whose values were 20 and 51% too high."}, "notes": ["The indices and the reflectance, at normal incidence, hold well below the gap and above the vibrations, and the polarisability is by Clausius and Mossotti's relation. A single permittivity is a mean over directions, and the single index and the reflectance follow from the mean electronic permittivity. The principal indices are listed lowest first, and the birefringence is their spread.", "Tensors have x along a and y in the plane of a and b, and a Born tensor is that of the atom at its site's listed position, with a row for each direction of the field. An element's sites are numbered in the structure's order.", "The structure's stability wasn't tested in HSE06.", "The remaining notes are on the crystal's structure and ground state.", "The crystal's structure is within 0.1 Å of space group C2/m.", "In our tests on oxides, the gap in r²SCAN with a U missed measured ones by 0.5 eV on average, and was about as often too wide as too narrow.", "r²SCAN+U can choose the wrong magnetic order, or give one to a crystal that really has none.", "With a U, an order of the d orbitals can distort a crystal far more than it really does."], "structure": {"cell": {"a": 4.86, "b": 4.881, "c": 7.813, "alpha": 85.57, "beta": 85.09, "gamma": 65.11}, "sites": [["Ba", "1a", 0, 0, 0], ["Co", "1b", 0, 0, 0.5], ["S", "2i", 0.3742, 0.3754, 0.2905], ["O", "2i", 0.2396, 0.7107, 0.301], ["O", "2i", 0.2464, 0.2435, 0.4308], ["O", "2i", 0.2909, 0.7442, 0.6984], ["O", "2i", 0.3183, 0.3111, 0.1167]], "relaxed_in": "r²SCAN+U (U = 2.3 eV on Co)", "starting_structure": "a calculated one, made by putting other elements into a structure from the Materials Project or the Crystallography Open Database and relaxing it with the learned potential PET-OMat"}, "values": {"electronic_permittivity": 2.61, "refractive_index": 1.62, "principal_refractive_indices": [1.595, 1.624, 1.63], "birefringence": 0.035, "reflectance_below_the_gap": 0.055, "electronic_polarisability_Å3_per_formula_unit": 14.0, "electronic_permittivity_tensor": [[2.57, -0.04, -0.02], [-0.04, 2.63, 0], [-0.02, 0, 2.64]], "born_charges_e": [{"site": "Ba", "mean": 2.72, "tensor": [[2.47, -0.17, -0.1], [-0.16, 2.59, -0.06], [0.19, 0.13, 3.11]]}, {"site": "Co", "mean": 2.47, "tensor": [[2.55, 0.03, 0.16], [0.03, 2.56, 0.2], [-0.31, -0.14, 2.3]]}, {"site": "S", "mean": 3.76, "tensor": [[3.72, -0.17, -0.27], [-0.22, 3.93, -0.17], [0.03, 0.04, 3.62]]}, {"site": "O1", "mean": -1.65, "tensor": [[-0.91, 0.13, -0.01], [0.12, -2.68, -0.16], [-0.02, -0.17, -1.36]]}, {"site": "O2", "mean": -1.48, "tensor": [[-1.64, -0.49, 0.74], [-0.47, -1.25, 0.49], [0.64, 0.43, -1.55]]}, {"site": "O3", "mean": -1.62, "tensor": [[-2.25, 0.72, -0.12], [0.74, -1.28, 0.04], [-0.12, 0.03, -1.34]]}, {"site": "O4", "mean": -1.59, "tensor": [[-1.41, -0.12, -0.37], [-0.12, -1.3, -0.27], [-0.47, -0.33, -2.07]]}]}, "ground_state": {"method": "r²SCAN+U", "program": "dft", "energy_above_hull_meV_per_atom": 19, "magnetic_order": "antiferromagnetic"}, "notes_on_the_results": {"notes": ["The remaining notes are on the crystal's structure and ground state.", "The crystal's relaxation began in space group C2/m with 12 atoms in the primitive cell, and didn't keep that symmetry."]}, "run_times": {"this_property": ["HSE06 single point (24 atoms, 12 k-points, spin-polarised): 5.2 min on 16 vCPUs (AMD EPYC).", "HSE06 DFPT permittivity and Born charges with their ground state (24 atoms, 12 k-points, spin-polarised): 8.8 min on 32 vCPUs (AMD EPYC).", "Together these used 6.1 vCPU-hours."]}}